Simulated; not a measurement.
{"material": "amorphous AlN", "defect": "Yb in place of Al", "method": "These results are calculated by density functional theory, in the hybrid HSE06 unless a key names another functional. The film is modelled by 6 periodic cells, with no surface, which were chosen from 12 for a low energy and a wide gap. First the learned potential PET-MAD-S 1.6 quenched them from the melt at about 100 K/ps, with springs to keep hot anions from pairing. r²SCAN then aged each by keeping whichever of over 100 local disturbances lowered it, and r²SCAN+rVV10 relaxed it to zero stress. Plain r²SCAN then relaxed its atoms once more. Each site is a random Al atom of a cell. The film only relaxes about the defect, and isn't melted or annealed with it, so an impurity that was there during growth may be bonded otherwise. Our plane-wave PAW DFT code relaxed each charge at fixed volume and spin, first in r²SCAN (500 eV) from distorted starts and from the neighbouring charges' structures, and then in HSE06 (450 eV) from the best of those, at the k-point (¼, ¼, ¼), with Γ too for the band edges. Spin–orbit coupling and zero-point motion are left out. Charged cells have Kumagai and Oba's correction, and vertical levels that of Gake et al., both in our own code, with the film's dielectric constants from perturbation theory in r²SCAN, at Γ in one to three of its cells.", "known_error": "In our tests, mostly on vacancies, H and main-group guests in oxides and nitrides, a site's thermodynamic level in HSE06 moved by 0.05 eV in VASP at the same structures (root mean square), by 0.2 in a cell four times as large, and by 0.2 with 60% more starts, which moved a mean of six sites by 0.1. Most hardly moved, and a few by 1 eV or more. Those starts moved HSE06's vertical levels by 0.4 eV, and formation energies in both HSE06 and r²SCAN by 0.2, apart from two sites in Si₃N₄. Where we compared them, HSE06's gaps of such cells lay from about 1.5 eV under measured ones (SiO₂ and AlN) to about 1 over (Nb₂O₅), so whether a level near an edge is in a real film's gap isn't settled.", "check_against_measurements": "We found no measured level of an identified defect in an amorphous nitride. In HSE06, eleven vertical levels in amorphous oxides were 0.9 eV from measured absorption, photoemission and detrapping energies (root mean square), which misses our bar of 0.6, though an absorption also has the attraction that these leave out. The error in a change was 1.2 eV, against 2.1 for predicting none. HSE06's thermodynamic levels in two silicate glasses failed against redox potentials in melts: under 80% of pairs were in order, and changes were worse than predicting none. A melt compensates each charge and these cells don't, and the errors follow the defect's charge, by about 1 eV for each unit.", "warnings": ["Where a relaxed state has an unpaired hole on the film's anions, its spin was only tried parallel to the 4f shell's."], "definitions": "A level is the Fermi level at which two relaxed charges are equal in energy, whatever barrier lies between them. A vertical level keeps the atoms of its first charge, and has no attraction between electron and hole. Each method's edges are its own highest filled and lowest empty levels of the same cell with nothing added. They can be tail states, and they and the film's own traps can lie on the miscoordinated atoms that a fast quench leaves. U is the level at which a charge gains an electron less that at which it loses one. It is given only at sites where every carrier is on or beside the defect, and the spin on the Yb changes in both steps with no bond between anions made or broken, so its mean needn't be the difference of the mean levels. A carrier counts as spread if under about half of it lies in a sphere of 15 atoms' volume. So small a cell can't hold a shallow, hydrogen-like state. A state with no unpaired electron is spin-restricted. Each method has its own state of each charge, which is the lowest that it found, except that one with a spread carrier has to be 0.7 eV lower to count, and one with a carrier trapped elsewhere 0.5 eV. Charges that weren't tried can be lower, as the film itself can trap further carriers. A bond is any contact within 0.45 Å of the covalent radii's sum that no third atom bridges at over 80°. Formation energies have the Fermi level at the method's own valence edge, and exchange atoms with fcc Yb and fcc Al. They leave out what the glass itself gained, where undoing the defect shows a gain. If the Yb held all the change, its formal valence would be the charge plus 3.", "charges_tried": ["+1", "0", "−1"], "sites": 6, "levels": [{"charges": "+1/0", "above_valence_edge_in_hse06_ev": {"mean": 0.39, "standard_deviation": 0.34, "sites": 6}, "below_conduction_edge_in_hse06_ev": {"mean": 3.13, "standard_deviation": 0.38, "sites": 6}, "above_valence_edge_by_site_in_hse06_ev": [0.63, 0.43, 0.57, -0.28, 0.48, 0.5], "above_valence_edge_where_all_carriers_are_on_or_beside_the_defect_in_hse06_ev": {"mean": -0.28, "sites": 1}, "above_valence_edge_in_r2scan_ev": {"mean": -0.06, "standard_deviation": 0.19, "sites": 6}, "notes_on_hse06": ["At 5 of the 6 sites a carrier lies mainly on the film's atoms beyond the defect's first neighbours at charge +1, in a trap that the film has anyway or that the defect made.", "At 1 of the 6 sites it lies below the valence edge, so charge +1 is at best metastable.", "At 1 of the 6 sites the spin changes on the atoms beside the Yb, and hardly on the Yb itself."]}, {"charges": "0/−1", "above_valence_edge_in_hse06_ev": {"mean": 2.94, "standard_deviation": 0.23, "sites": 6}, "below_conduction_edge_in_hse06_ev": {"mean": 0.57, "standard_deviation": 0.18, "sites": 6}, "above_valence_edge_by_site_in_hse06_ev": [3.19, 2.62, 2.75, 3.11, 2.87, 3.12], "above_valence_edge_in_r2scan_ev": {"mean": 1.86, "standard_deviation": 0.22, "sites": 6}}], "vertical_levels": [{"from_charge": "+1", "to_charge": "0", "above_valence_edge_in_hse06_ev": {"mean": 0.6, "sites": 1}, "below_conduction_edge_in_hse06_ev": {"mean": 3.01, "sites": 1}, "above_valence_edge_by_site_in_hse06_ev": [null, null, null, 0.6, null, null], "notes_on_hse06": ["At 5 of the 6 sites there is no value, as a carrier lay away from the defect, the orbital nearest the gap wasn't the defect's, the changed state wasn't found on it, or a calculation failed. The mean leaves such sites out."]}, {"from_charge": "0", "to_charge": "−1", "above_valence_edge_in_hse06_ev": {"mean": 3.73, "standard_deviation": 0.23, "sites": 6}, "below_conduction_edge_in_hse06_ev": {"mean": -0.22, "standard_deviation": 0.2, "sites": 6}, "above_valence_edge_by_site_in_hse06_ev": [4.03, 3.32, 3.71, 3.82, 3.71, 3.83], "notes_on_hse06": ["At 5 of the 6 sites it lies within the conduction band."]}, {"from_charge": "−1", "to_charge": "0", "above_valence_edge_in_hse06_ev": {"mean": 2.15, "standard_deviation": 0.25, "sites": 6}, "below_conduction_edge_in_hse06_ev": {"mean": 1.37, "standard_deviation": 0.18, "sites": 6}, "above_valence_edge_by_site_in_hse06_ev": [2.43, 1.89, 1.89, 2.33, 2.0, 2.36]}], "states_in_hse06": [{"charge": "+1", "sites_by_where_its_carriers_lie": {"some trapped elsewhere in the film": 5, "on or beside the defect": 1}, "sites_where_it_is_the_lowest_of_the_charges_tried_somewhere_in_the_gap": 5, "sites_by_unpaired_electrons": {"2": 6}, "sites_by_element_with_most_spin": {"Yb": 6}, "the_guests_spin_and_bonds_are_of": "the 1 of these sites with no carrier elsewhere", "spin_on_the_added_Yb_where_the_state_has_unpaired_electrons": {"mean": 1.0, "sites": 1}, "bonds_of_the_added_Yb": {"N": {"mean_number": 7.0, "mean_length_angstrom": 2.51}}, "formation_energy_in_r2scan_ev": {"mean": 1.37, "standard_deviation": 0.47, "sites": 6}}, {"charge": "0", "sites_by_where_its_carriers_lie": {"on or beside the defect": 6}, "sites_where_it_is_the_lowest_of_the_charges_tried_somewhere_in_the_gap": 6, "sites_by_unpaired_electrons": {"1": 6}, "sites_by_element_with_most_spin": {"Yb": 6}, "spin_on_the_added_Yb_where_the_state_has_unpaired_electrons": {"mean": 0.99, "standard_deviation": 0.01, "sites": 6}, "bonds_of_the_added_Yb": {"N": {"mean_number": 5.0, "mean_length_angstrom": 2.31}}, "formation_energy_in_r2scan_ev": {"mean": 1.31, "standard_deviation": 0.47, "sites": 6}}, {"charge": "−1", "sites_by_where_its_carriers_lie": {"on or beside the defect": 6}, "sites_where_it_is_the_lowest_of_the_charges_tried_somewhere_in_the_gap": 6, "sites_by_unpaired_electrons": {"0": 6}, "bonds_of_the_added_Yb": {"N": {"mean_number": 5.5, "mean_length_angstrom": 2.45}}, "formation_energy_in_r2scan_ev": {"mean": 3.17, "standard_deviation": 0.47, "sites": 6}}], "film": {"cells": 6, "atoms_in_a_cell": {"Al": 54, "N": 54}, "atoms_of_all_its_cells_by_number_of_bonds_in_r2scan": {"Al": {"3": 6, "4": 301, "5": 17}, "N": {"3": 14, "4": 291, "5": 19}}, "density_in_r2scan_rvv10_g_per_cm3": 3.12, "static_dielectric_constant_in_r2scan": 9.81, "electronic_dielectric_constant_in_r2scan": 4.37, "gap_in_hse06_ev": 3.52, "gap_in_r2scan_ev": 2.77, "cells_found_to_trap_one_hole_stably_with_nothing_added_in_hse06": "6 of 6", "level_of_that_hole_above_valence_edge_in_hse06_ev": {"mean": 0.6, "standard_deviation": 0.09, "sites": 6}, "cells_found_to_trap_one_electron_stably_with_nothing_added_in_hse06": "5 of 6", "level_of_that_electron_above_valence_edge_in_hse06_ev": {"mean": 3.32, "standard_deviation": 0.23, "sites": 6}}, "run_times": ["a batch of r²SCAN relaxations in our DFT code, 75 runs (108 atoms): 9 to 6,478 s each on 16 vCPUs (AMD EPYC, Intel Xeon).", "a batch of r²SCAN single points in our DFT code, 6 runs (108 atoms): 7 to 10 s each on 16 vCPUs (AMD EPYC).", "a batch of HSE06 relaxations in our DFT code, 32 runs (108 atoms): 36 to 46,468 s each on 16 vCPUs (AMD EPYC).", "a batch of HSE06 single points in our DFT code, 12 runs (108 atoms): 16 to 7,081 s each on 16 vCPUs (AMD EPYC)."]}